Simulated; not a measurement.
{"formula": "V4Rh5Cu", "space_group": "P4/mmm", "property": "orbital make-up of the electronic states", "method": {"name": "r²SCAN, with Löwdin's projections of the states", "program": "our DFT code", "known_error": "In our tests on 61 crystals, our DFT code and VASP agreed within 0.05 eV on a centre and 1 point on a share nine times in ten, but another choice of orbitals often changes a share by 10 to 60% of itself, and typically moves a centre by 0.1 eV, or by 0.3 for an early metal's d and 0.7 for a metal's p."}, "notes": ["Our DFT code projects the states on free atoms' orbitals, made orthogonal by Löwdin's method, and our own script averages over energy, so counts and shares are approximate.", "A shell's centre is the mean energy of the middle 80% of its filled states, over all its element's atoms, and its marks are the means around their 10% and 90% points. Its count includes its share of the bonds, so a formally empty shell has one too.", "Energies are from the Fermi level, and states are counted down to −12 eV, or −17 for V 3d. A shell may have gaps between its marks, so its centre is a mean and needn't be a level. Weight in a distant band can pull a mark far out, and the centre too.", "Densities of states are of both spins, and are converged to about 5%, except beside narrow peaks and in dips. Those at the Fermi level are averaged over about 0.1 eV, so beside a steep edge they take in its tail.", "The rest of the states lies in shells that aren't named, such as most elements' outer s, or in no orbital, as between the atoms. Most metals' empty p shells aren't projected on, so their neighbours' counts and shares take in part of that weight.", "The remaining notes are on the crystal's structure and ground state.", "r²SCAN can give a metal moments that are too large, or that the real one lacks, and can choose the wrong order."], "caution": "The crystal's structure or ground state is in some doubt; see the notes after the results.", "values": {"filled_shells": {"V 3d": {"electrons_per_atom": 3.8, "centre_eV": -2.14, "lower_mark_eV": -4.7, "upper_mark_eV": -0.3}, "Rh 4d": {"electrons_per_atom": 8.3, "centre_eV": -3.14, "lower_mark_eV": -4.9, "upper_mark_eV": -1.0}, "Cu 3d": {"electrons_per_atom": 9.7, "centre_eV": -2.48, "lower_mark_eV": -4.2, "upper_mark_eV": -1.1}}, "states_at_the_fermi_level_per_eV_per_atom": 0.84, "mean_states_per_eV_per_atom_in_ranges_from_the_fermi_level": {"−1.5 to 0 eV": 1.14, "−0.3 to 0 eV": 0.9, "0 to 0.3 eV": 0.9, "0 to 1.5 eV": 1.06}, "shares_at_the_fermi_level_percent": {"V 3d": 57, "Rh 4d": 26, "Cu 3d": 3, "the rest": 13}, "states_at_the_fermi_level_per_eV_per_atom_of_its_element": {"V 3d": 1.2, "Rh 4d": 0.44, "Cu 3d": 0.27}}, "structure": {"cell": {"a": 2.753, "c": 17.665}, "sites": [["V", "2g", 0, 0, 0.1016], ["V", "2g", 0, 0, 0.3055], ["Rh", "1c", 0.5, 0.5, 0], ["Rh", "2h", 0.5, 0.5, 0.2027], ["Rh", "2h", 0.5, 0.5, 0.3994], ["Cu", "1b", 0, 0, 0.5]], "relaxed_in": "r²SCAN", "starting_structure": "a calculated one from the Alexandria database"}, "ground_state": {"method": "r²SCAN", "program": "our DFT code", "energy_above_hull_meV_per_atom": 58, "magnetic_order": "antiferromagnetic", "kind_of_order_is_decided_in_this_method": false}, "notes_on_the_results": {"notes": ["Within 1.5 eV of the Fermi level the density of states, per eV and atom and averaged over about 0.1 eV, is highest (1.53) at the upper end of that range. Within 1.5 eV of the Fermi level it is lowest (0.79) at +0.60 eV.", "The remaining notes are on the crystal's structure and ground state.", "The magnetic order is undecided, since the lowest states are too close to rank with confidence.", "In its magnetic order, a distortion shifts atoms by up to 0.02 Å, which is averaged out in the structure that is given."]}, "run_times": {"this_property": ["Our DFT code, r²SCAN single point with density of states (40 atoms, 135 k-points, 612-point k-mesh for the density of states, spin-polarised): 6.8 min on 16 vCPUs (AMD EPYC)."]}}